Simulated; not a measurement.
{"formula": "GeAs4S8", "space_group": "F-43m", "property": "relaxed structure and formation energy", "method": {"name": "r²SCAN", "program": "dft", "known_error": "On layered and molecular crystals in our tests, it missed measured formation enthalpies by 0.09 eV per atom on average, and without dispersion forces made volumes 4% too large. Its competing phases and elements may have used any of our builds. Put on one zero, their energies agreed within 0.13 meV per atom in nine of ten, but about one magnetic run in fifty ended in another state."}, "notes": ["A learned potential took the relaxation's first steps, and DFT finished it. No distortion of lower symmetry was looked for, except any that an order of spins or orbitals brings, so the crystal may be unstable against one.", "The hull is built from a list of measured and predicted phases of these elements, in the same method. Most of those were relaxed by a learned potential and then loosely by DFT, which in a few left the potential's cell as it was.", "The cohesive energy is relative to free atoms, and not to free molecules.", "A label such as S1 counts that element's sites, in the structure's order.", "Our list of phases has no other structure of this formula, so none was compared."], "caution": "Some of these results are doubtful; see the notes after them.", "structure": {"cell": {"a": 10.576}, "sites": [["Ge", "4a", 0, 0, 0], ["As", "16e", 0.3857, 0.3857, 0.3857], ["S", "16e", 0.1213, 0.1213, 0.1213], ["S", "16e", 0.615, 0.615, 0.615]], "relaxed_in": "r²SCAN", "before_relaxation": {"source": "a calculated one from the Open Quantum Materials Database", "space_group": "F-43m", "cell": {"a": 10.608}, "sites": [["Ge", "4a", 0, 0, 0], ["As", "16e", 0.3853, 0.3853, 0.3853], ["S", "16e", 0.1223, 0.1223, 0.1223], ["S", "16e", 0.6157, 0.6157, 0.6157]]}}, "values": {"formation_energy_eV_per_atom": -0.128, "energy_above_hull_meV_per_atom": 93, "cohesive_energy_eV_per_atom": 3.13, "band_gap_eV": 1.03, "gap_is_direct": false, "least_direct_gap_eV": 1.63, "density_g_per_cm3": 3.53, "volume_Å3_per_atom": 22.75, "magnetic_order": "none", "dimensions_of_bonding": 0, "is_polar": false, "nearest_neighbours_Å": {"Ge–S": 2.22, "As–S": 2.43}, "neighbours": {"Ge": "4 S at 2.22 Å [GeS₄ tetrahedron]", "As": "6 S (3 at 2.43 and 3 at 2.80 Å)", "S1": "1 Ge at 2.22 Å and 3 As at 2.80 Å", "S2": "3 As at 2.43 Å"}, "lowest_mixture_of_other_formulas": [{"formula": "As2S3", "space_group": "P2_1/c", "share_of_atoms": 0.769, "formation_energy_eV_per_atom": -0.168, "structure_is_from": "the Materials Project"}, {"formula": "GeS2", "space_group": "P2_1/c", "share_of_atoms": 0.231, "formation_energy_eV_per_atom": -0.402, "structure_is_from": "the Materials Project"}], "energy_above_that_mixture_meV_per_atom": 93}, "notes_on_the_results": {"notes": ["In a separate calculation of its elastic constants at 0 K, a strain lowered the structure's energy, so it came out mechanically unstable. These values are for it undistorted.", "Through its 4 S, Ge shares corners with 12 As. Through its 6 S, As shares edges with 6 As, and corners with 3 Ge.", "The strongest bonds, judged by their lengths, form separate As₄S₄ and GeS₄ groups, and the shortest contact between those is As–S at 2.80 Å.", "The formation energy is relative to diamond Ge, black As (not its usual form) and orthorhombic S₈.", "No moments survive from a start with parallel spins.", "The band gap is indirect, from X to L. The least direct gap lies at L.", "In our tests on crystals of molecules, so narrow a gap in r²SCAN was typically 25 to 40% narrower than HSE06's, which may itself be too narrow."]}, "run_times": {"relaxation_and_ground_state": ["The learned potential PET-MAD, first guess at the structure, which DFT may not use (13 atoms): 10 s on 4 vCPUs (AMD EPYC).", "r²SCAN single point (13 atoms, 3×3×3 k-mesh, spin-polarised): 6 s on 4 vCPUs (AMD EPYC).", "r²SCAN relaxation, 2 runs (13 atoms): 9 s (3×3×3 k-mesh, 5 steps) and 10 s (5×5×5 k-mesh, 2 steps) on 4 vCPUs (AMD EPYC).", "r²SCAN single point with band energies, 2 runs (13 atoms, 3×3×3 k-mesh): 6 s (bands at 6 k-points) and 12 s (bands at 22 k-points) on 4 vCPUs (AMD EPYC).", "Together these used 3.5 vCPU-minutes."]}}